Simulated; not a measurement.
{"formula": "LaY2Al", "space_group": "P4/mmm", "property": "Bader charges", "method": {"name": "r²SCAN, with Bader's analysis of the density", "program": "our DFT code", "known_error": "In our tests on over 100 crystals, our DFT code's and VASP's mean charges of an element differed by 0.01 e in the median, and by about 0.3 e at most, in perchlorates, where our DFT code's match a calculation with all the electrons."}, "notes": ["A Bader charge is not an oxidation state: in a salt it's usually smaller, and in an alloy it also counts how the atoms share the space.", "Our own script averages the atoms' charges, and gives any maximum of the density on a bond between two like atoms of a non-metal or metalloid to those atoms.", "Electrons between the atoms, as in an electride, count as an atom's unless the density has a maximum there.", "The remaining notes are on the crystal's structure and ground state.", "r²SCAN can give a metal moments that are too large, or that the real one lacks, and can choose the wrong order."], "values": {"mean_charges_e": {"La": -0.22, "Y": 0.97, "Al": -1.72}, "mean_basin_volumes_Å3": {"La": 38.0, "Y": 22.8, "Al": 34.0}}, "structure": {"cell": {"a": 3.647, "c": 8.841}, "sites": [["La", "1a", 0, 0, 0], ["Y", "2h", 0.5, 0.5, 0.2943], ["Al", "1b", 0, 0, 0.5]], "relaxed_in": "r²SCAN", "starting_structure": "a calculated one from the Alexandria database"}, "ground_state": {"method": "r²SCAN", "program": "our DFT code", "energy_above_hull_meV_per_atom": 35, "magnetic_order": "antiferromagnetic"}, "run_times": {"this_property": ["Our DFT code, r²SCAN single point with Bader charges, 2 runs (8 atoms, 900 k-points, spin-polarised): 43 to 44 s each on 16 vCPUs (AMD EPYC)."]}}